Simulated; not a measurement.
{"title": "A matched pair for the selective deposition of Ru: Ru(EtCp)₂, with pyridine as the inhibitor, on TaN(100) and on SiOCH", "precursor": "Ru(EtCp)₂ [bis(ethylcyclopentadienyl)ruthenium]", "inhibitor": "pyridine", "co-reactant": "H₂ [hydrogen]", "series": ["Selective deposition: Ru(EtCp)₂ [bis(ethylcyclopentadienyl)ruthenium], after pyridine, on two surfaces. The first is each member in turn, and the second is methylated amorphous SiO₂ (a model of SiOCH), with 2.8 Si–CH₃ and 1.4 OH per nm²", "Selective deposition: Ru(EtCp)₂ [bis(ethylcyclopentadienyl)ruthenium], after each inhibitor, on two surfaces. The first is bare cubic TaN(100), distorted, and the second is methylated amorphous SiO₂ (a model of SiOCH), with 2.8 Si–CH₃ and 1.4 OH per nm²"], "method": "Plane-wave PAW DFT, on periodic slabs. Learned potentials quenched any glass and proposed the poses and paths, and r²SCAN+rVV10 refined the lowest, so it gives the structures, bond lengths and charges. The other functionals' energies are single points on those structures, with hybrids only where the slab has a gap. A lower pose or path may exist, and only a few sorts of first reaction were searched. On a layer those were up to three sorts at what is left of the surface, and one attack on the inhibitor.", "known_errors": "Such calculations failed our test of whether they predict a measured selectivity. A kinetic rule, which we fixed beforehand, turned their energies into a call of growth on one surface, on the other, or with no selectivity. It was right for 22 of 50 published cases (44%), where always saying “no selectivity” is right for 25. Of the 25 selective cases it got 6 and had 3 backwards, and it called 9 of the other 25 selective. Where all the functionals agreed it was right for 19 of 38. On 24 further cases it got 11, as does that same guess. This tests the slabs, the energies and that rule together, and says nothing of any one energy's accuracy. The simpler comparisons of rates that are given here weren't tested themselves, and neither they nor the methods' agreement should be read as a forecast of whether or where a film grows. Each surface is one small, ideal patch, which is taken to stay as it is. A rate is that of the most reactive site that was found, however scarce, so a face with few such sites can seem as reactive as one with many. Steps, grain boundaries, dirt, later reactions, the precursor's decomposition in the gas and the growth of nuclei are left out, so a ratio of first steps' rates isn't a film's selectivity. This method's transition states missed our check against measurements: r²SCAN+rVV10 put 18 of 19, mostly of small molecules on silicon and metals, lower against the gas than experiments do, and was off by 0.38 eV on average (76% of their mean size, or 3.7 decades in a rate at 250 °C), and rev-vdW-DF2 by 0.30 eV (59%). A second check judged r²SCAN+rVV10's mean errors by pass marks that we fixed beforehand. Its measurements are mostly of small molecules, and its desorptions mostly of weakly bound ones, near 200 K. The 55 free-energy barriers to desorption from metals were 22% off, mostly too high, which passes, but is no better than guessing one value for all (rev-vdW-DF2 was 30% off, mostly too low, and misses). Without Au and Ag r²SCAN+rVV10's error is 32%, which would miss. The 31 on bare oxides and graphite were 18% off, which passes (rev-vdW-DF2 was 29% off, and misses). The 20 prefactors of desorption were 1.5 decades off, mostly too high, which only just passes, but is no better than guessing one value for all. The 16 free-energy barriers to a first reaction on metals were 26% off, mostly too low, which misses (rev-vdW-DF2 was 26% off, mostly too low, and misses). The 14 free-energy barriers to a layer's decomposition on metals were 51% off, mostly too high, which misses, and is no better than guessing one value for all (rev-vdW-DF2 was 50% off, and misses). The worst was four times too high, in a perfect layer that left its fragments no free site, and 3 more layers gave no value. The 10 chances that a precursor reacts at a collision were 4.2 decades off, too high in 8, which misses, and is no better than guessing one value for all (rev-vdW-DF2 was 4.0 decades off, too high in 8, and misses). About half of those references are our estimates from the dose that saturates a face, whereas the calculation is for its best site. The 12 chances that H₂ or CH₄ reacts at a collision with a metal were 1.6 decades off, too high in 12, which passes (rev-vdW-DF2 was 1.0 decades off, too high in 10, and passes). The 43 full layers' densities were 27% off, which misses. On metals the outcome was right for 42 of 43 molecules that react on heating, and 18 of 27 that leave whole, which misses. Another 5 of its slowest cases hadn't ended. No rate was checked for a precursor of Mo, Ru or Hf, on a native oxide, or for any precursor on a layer. The TaN(100) slab isn't in its lowest form. The values here count from the slab as it was prepared, unless they say otherwise. We didn't test whether a state has taken a lower form. Our TaN(100) has only three planes, which may be too few. The SiOCH slab may not be in its lowest form. ", "definitions": "Energies are electronic ones, in eV, with no zero-point term. A binding energy, a top and a reaction energy count from the surface and the molecule apart, and are negative where they lie lower. A reaction's top is its highest saddle, or what stands in for one, and its products may lie higher still. Its barrier is that top above the whole molecule's bound state, as it's given. No barrier was searched between that state and the gas or a path's start, so the desorption barrier is taken as the binding's size. A reaction's values are those of the site where its path was followed, and its product may lie lower at another. A table of the fastest reaction's rates takes each method's own fastest at each temperature. But on a layer each reaction's way in from the gas was followed too, and gives the top where it's the harder step. A layer's loss counts from the intact layer, with any co-reactant apart. It's that of one of the better-held molecules, so a weaker one may go sooner, and the last ones later. A method that has no value for it is given r²SCAN+rVV10's in the fates. Those and the uptakes are a freshly dosed layer's, before any co-reactant. A star marks what is bound to the surface, and ·H a molecule or ligand that has taken up a hydrogen.", "rates": {"about": "Rates are by transition-state theory, from each named method's energies on r²SCAN+rVV10's structures, with a value for each temperature. The spread is the range of the methods' logarithms. rev-vdW-DF2 and optB88-vdW are close kin, so their agreement shows little. Gases are ideal, with their translation, rigid rotation, symmetry number and spin. Calculated vibrations are r²SCAN+rVV10's harmonic ones, of the whole molecule and of the surface's light atoms that it engages. A small imaginary one counts as real, and any under 50 cm⁻¹ is raised to that. Estimated vibrations come from a rule of ours, which turns a gas's rigid motions into soft vibrations and is fitted to calculated ones, so their prefactors are only typical ones. On 919 calculated states, most of them outside that fit, it misses the free energy's thermal part by 12% on average (about 13-fold in a rate at 280 °C), and by far more with bulky ligands, so it's shifted to match a like calculated state where there is one. For a bulky precursor that is bonded or reacting on an insulator's layer, that shift instead comes from fits of ours to how tightly its structure is held, made on about 4,000 calculated states. With each face left out in turn, they miss those states' thermal part by 5% on average (about threefold in a rate at 250 °C). They're less sure in the most crowded states, and at a top that is no saddle. On a conductor's layer the same fits are used, and are less sure, since they were made on insulators. They're corrected there by half of their mean miss on the clean face, for that precursor or else for others. Every site is taken to cover 0.2 nm², to match the calculated one, to ignore its neighbours and to trap each molecule that strikes it while it's empty. Desorption follows from that by detailed balance. “At once” marks a constant over kT/h, about 10¹³ s⁻¹, where this theory fails and no spread is given. A reaction's rate is how fast an unreacted site is converted for good, if that were its only reaction. A product can fall back until its by-product leaves, or until a further step uses it up, which is assumed to take a second. Only the time that a site spends unreacted is counted, so a rate can exceed that step's. A layer's group that leaves as a molecule counts as lost only once it's in the gas. An H atom that splits off an arriving molecule on a metal is assumed not to return. The rate includes the wait for a molecule, so it can't exceed the collisions, and methods that all reach that limit may still differ on the barrier. Tunnelling, other conformers and a weakly bound molecule's free gliding are left out, so the spread isn't the whole error. These are single steps on an ideal face, and not rates of growth.", "celsius": [150, 250, 350], "pressures_Pa": {"precursor": 10, "inhibitor": 100, "co-reactant": 100}}, "surfaces": {"TaN(100)": {"is": "bare cubic TaN(100), distorted", "note": "Real cubic TaN has vacancies. This perfect, thin slab distorts, which lifts one top N in four and lowers the energy by about 0.17 eV for each top Ta. That pattern is this cell's, not a measured one, and an adsorbate can change it.", "work_function_eV": {"r²SCAN+rVV10": 3.34}}, "SiOCH": {"is": "methylated amorphous SiO₂ (a model of SiOCH), with 2.8 Si–CH₃ and 1.4 OH per nm²", "note": "This is one patch of 1.5 nm² of one glass, whose sites differ from each other and from other patches'. It has strained small rings, and hollows about 5 Å deep. Its methyls are all on top, where a real low-k film also has them inside, and often pores.", "slab's_band_edges_from_the_vacuum_eV": {"r²SCAN+rVV10": {"highest_filled": -7.73, "lowest_empty": -1.43}, "HSE06-D3(BJ)": {"highest_filled": -8.57, "lowest_empty": -1.24}}}}, "precursor_on_the_clean_surfaces": {"TaN(100)": {"cell": "1.54 nm², 96 atoms before the gas, 3×3 k-points and 510 eV", "doubts": ["Some of these results are doubtful; see the notes after them."], "whole_molecule": {"held_by": "no bond or hydrogen bond, going by distances", "shortest_distances_Å": {"its H to the face's Ta": 2.38}, "bader_charge_of_the_bound_molecule_e": -0.04, "binding_energy_eV": {"r²SCAN+rVV10": -1.19, "rev-vdW-DF2": -0.9, "optB88-vdW": -1.09, "spread": "0.29 eV (24%)"}, "vibrations": "calculated", "desorption": {"log10_prefactor_per_second_at_250_C": 17.5, "log10_rate_constant_per_second": {"r²SCAN+rVV10": [4.3, 6.8, 8.5], "rev-vdW-DF2": [7.7, 9.6, 10.9], "optB88-vdW": [5.4, 7.8, 9.3], "spread": [3.4, 2.8, 2.4]}}}, "fastest_reaction_by_r²SCAN+rVV10_at_250_C": {"equation": "Ru(EtCp)₂ → Ru(EtCp)* + EtCp*", "doubts": ["Some of these results are doubtful; see the notes after them."], "sort": "scission of its Ru–EtCp bond", "lengths_at_its_top_Å": {"Ru–C, parting": 2.4}, "bader_charge_of_the_gas's_atoms_at_its_end_e": -1.03, "vibrations": "calculated", "log10_prefactor_per_second_at_250_C": 12.4, "notes_on_the_results": {"doubts": ["One of its bonds parts where no saddle was located, so its saddle is that of another stage.", "Its reaction energy is that of a lower form of the product, to which no way was calculated."]}}, "other_reactions": [{"equation": "Ru(EtCp)₂ → C₁₄H₁₇Ru* + H*, by C–H scission, on the face's metal atoms", "doubts": ["Some of these results are doubtful; see the notes after them."], "notes_on_the_results": {"doubts": ["Its reaction energy is that of a lower form of the product, to which no way was calculated."]}}, {"equation": "Ru(EtCp)₂ → C₁₄H₁₇Ru* + H*, by C–H scission, with the H going to the face's N", "notes_on_the_results": {"doubts": ["At 250 °C its product mostly falls back."]}}], "notes_on_the_results": {"doubts": ["The single point of the bound molecule has a force of 0.10 eV/Å, where the run that made its structure had 0.02. That run had no spin, and the single point has moments."]}}, "SiOCH": {"cell": "1.45 nm², 109 atoms before the gas, 1×1 k-points and 540 eV", "whole_molecule": {"held_by": "no bond or hydrogen bond, going by distances", "shortest_distances_Å": {"its C to the face's H": 2.1}, "bader_charge_of_the_bound_molecule_e": 0.03, "binding_energy_eV": {"r²SCAN+rVV10": -0.84, "rev-vdW-DF2": -0.77, "optB88-vdW": -1.1, "HSE06-D3(BJ)": -0.97, "ωB97M-V": -0.9, "spread": "0.33 eV (39%)"}, "vibrations": "calculated", "desorption": {"log10_prefactor_per_second_at_250_C": 17.3, "log10_rate_constant_per_second": {"r²SCAN+rVV10": [8.6, 10.3, 11.4], "rev-vdW-DF2": [9.3, 10.9, 11.9], "optB88-vdW": [5.5, 7.8, 9.3], "HSE06-D3(BJ)": [7.0, 9.0, 10.3], "ωB97M-V": [7.8, 9.6, 10.8], "spread": [3.8, 3.1, 2.6]}}}, "fastest_reaction_by_r²SCAN+rVV10_at_250_C": {"equation": "O–H* + Ru(EtCp)₂ → O–Ru(EtCp)* + EtCpH", "doubts": ["Some of these results are doubtful; see the notes after them."], "sort": "exchange of its EtCp with the face's O–H", "lengths_at_its_top_Å": {"O–H, parting": 1.24, "H–C, forming": 1.35, "Ru–O, forming": 2.17}, "reaction_energy_with_the_by_product_in_the_gas_eV": {"r²SCAN+rVV10": 1.98, "rev-vdW-DF2": 1.89, "optB88-vdW": 1.57, "HSE06-D3(BJ)": 1.96, "ωB97M-V": 2.02, "spread": "0.45 eV (23%)"}, "desorption_barrier_of_the_by_product_eV": {"r²SCAN+rVV10": 1.73, "rev-vdW-DF2": 1.62, "optB88-vdW": 1.71, "HSE06-D3(BJ)": 1.57, "ωB97M-V": 1.57, "spread": "0.16 eV (9%)"}, "vibrations": "calculated", "log10_prefactor_per_second_at_250_C": 12.2, "notes_on_the_results": {"doubts": ["A stretch of its way has no located saddle, and a higher one may lie there."]}}}}, "inhibitor_on_the_clean_surfaces": {"TaN(100)": {"cell": "1.54 nm², 96 atoms before the gas, 3×3 k-points and 510 eV", "doubts": ["Some of these results are doubtful; see the notes after them."], "whole_molecule": {"held_by": "1 bond between its N and the face's Ta and 4 bonds between its C and the face's Ta", "shortest_distances_Å": {"its N to the face's Ta": 2.18, "its C to the face's Ta": 2.28}, "its_most_stretched_bond": "C–C, by 8%", "bader_charge_of_the_bound_molecule_e": -1.06, "binding_energy_eV": {"r²SCAN+rVV10": -2.55, "rev-vdW-DF2": -2.22, "optB88-vdW": -2.27, "spread": "0.33 eV (13%)"}, "vibrations": "calculated", "desorption": {"log10_prefactor_per_second_at_250_C": 18.5, "log10_rate_constant_per_second": {"r²SCAN+rVV10": [-11.4, -5.7], "rev-vdW-DF2": [-7.5, -2.5, 0.8], "optB88-vdW": [-8.0, -2.9, 0.5]}}}, "fastest_reaction_by_r²SCAN+rVV10_at_250_C": {"equation": "pyridine → C₅H₄N* + H*, by C–H scission, on the face's metal atoms", "doubts": ["Some of these results are doubtful; see the notes after them."], "sort": "scission of one of its C–H bonds on the face's metal atoms", "lengths_at_its_top_Å": {"C–H, parting": 1.47}, "bader_charge_of_the_gas's_atoms_at_its_end_e": -1.09, "reaction_energy_eV": {"r²SCAN+rVV10": -2.55, "rev-vdW-DF2": -2.33, "optB88-vdW": -2.42, "spread": "0.22 eV (9%)"}, "vibrations": "calculated", "log10_prefactor_per_second_at_250_C": 14.2, "notes_on_the_results": {"doubts": ["By r²SCAN+rVV10 at 250 °C its H could return within a second, so its rate holds only if that H is carried off.", "Its reaction energy is that of a lower form of the product, to which no way was calculated."]}}, "other_reactions": [{"equation": "pyridine → C₅H₄N* + H*, by C–H scission, with the H going to the face's N", "doubts": ["Some of these results are doubtful; see the notes after them."], "r²SCAN+rVV10": {"reaction_energy_eV": -1.43}, "notes_on_the_results": {"doubts": ["At 250 °C its product mostly falls back.", "Its reaction energy is that of a lower form of the product, to which no way was calculated."]}}], "notes_on_the_results": {"doubts": ["The single point of the bound molecule has a force of 0.19 eV/Å, where the run that made its structure had 0.02. That run had no spin, and the single point has moments."]}}, "SiOCH": {"cell": "1.45 nm², 109 atoms before the gas, 1×1 k-points and 540 eV", "whole_molecule": {"held_by": "1 hydrogen bond between its N and the face's H", "shortest_distances_Å": {"its N to the face's H": 1.63}, "bader_charge_of_the_bound_molecule_e": 0.08, "binding_energy_eV": {"r²SCAN+rVV10": -0.84, "rev-vdW-DF2": -0.81, "optB88-vdW": -0.98, "HSE06-D3(BJ)": -0.92, "ωB97M-V": -0.82, "spread": "0.17 eV (20%)"}, "vibrations": "calculated", "desorption": {"log10_prefactor_per_second_at_250_C": 16.6, "log10_rate_constant_per_second": {"r²SCAN+rVV10": [7.7, 9.4, 10.6], "rev-vdW-DF2": [8.1, 9.7, 10.8], "optB88-vdW": [6.1, 8.1, 9.4], "HSE06-D3(BJ)": [6.7, 8.6, 9.9], "ωB97M-V": [8.0, 9.6, 10.7], "spread": [2.0, 1.6]}}}, "reactions": "None was found, of the sorts that are searched."}}, "inhibitor_layers": {"TaN(100)": {"form": "a layer of C₅H₄N from pyridine, held by C–Ta and N–Ta bonds (pyridine → C₅H₄N* + ½ H₂)", "doubts": ["Some of these results are doubtful; see the notes after them."], "molecules_in_the_cell": 8, "molecules_per_nm2": 5.2, "height_Å": 4.9, "bonds_to_the_face": {"C–Ta": {"for_each_molecule": 1.0, "mean_Å": 2.23}, "N–Ta": {"for_each_molecule": 1.0, "mean_Å": 2.22}}, "share_of_the_face_hidden_from_above": 0.97, "widest_opening_from_above_Å": 0.8, "widest_opening_with_one_missing_Å": 2.0, "energy_of_adding_the_first_eV": {"r²SCAN+rVV10": -2.0, "rev-vdW-DF2": -1.81, "optB88-vdW": -1.91, "spread": "0.19 eV (9%)"}, "notes_on_the_results": {"doubts": ["The program warned of the clean slab (uncompensated moments).", "The program warned of the cell with 1 molecule (density in vacuum).", "The program warned of the cell with 2 molecules (density in vacuum).", "The single point of the cell with 3 molecules lies 0.07 eV below its relaxation's last energy, so the two are in unlike electronic states.", "The program warned of the cell with 3 molecules (density in vacuum).", "The program warned of the cell with 4 molecules (density in vacuum).", "The program warned of the cell with 5 molecules (changed order, density in vacuum).", "The single point of the cell with 6 molecules lies 0.06 eV below its relaxation's last energy, so the two are in unlike electronic states.", "The program warned of the cell with 6 molecules (density in vacuum).", "The program warned of the cell with 7 molecules (density in vacuum).", "The program warned of the cell with 8 molecules (density in vacuum).", "The program warned of the cell with 9 molecules (density in vacuum).", "The metal is weakly magnetic at some coverages and not at others, which may be the functional's or the k-mesh's doing."]}}, "SiOCH": {"no_layer": "No layer was built, since by r²SCAN+rVV10 the whole molecule leaves within a second even at 100 °C, and no reaction that was found would leave a lasting product within an hour at 1 kPa and up to 400 °C."}}, "precursor_on_a_full_layer": {"TaN(100)": {"cell": "1.54 nm², with 176 atoms in the slab and its layer, 3×3 k-points and a cutoff of 510 eV", "not_searched": ["The clean face's reaction Ru(EtCp)₂ → C₁₄H₁₇Ru* + H*, by C–H scission, with the H going to the face's N wasn't searched here."], "whole_molecule": {"held_by": "no bond or hydrogen bond, going by distances", "shortest_distances_Å": {"its C to an inhibitor's H": 2.52}, "height_of_its_Ru_above_the_undisturbed_layer's_highest_heavy_atom_Å": 3.9, "bader_charge_of_the_bound_molecule_e": 0.0, "binding_energy_eV": {"r²SCAN+rVV10": -0.64, "rev-vdW-DF2": -0.54, "optB88-vdW": -0.79, "spread": "0.25 eV (39%)"}, "vibrations": "estimated", "desorption": {"log10_rate_constant_per_second": {"r²SCAN+rVV10": [11.9, "at once", "at once"], "rev-vdW-DF2": ["at once", "at once", "at once"], "optB88-vdW": [10.2, 11.7, 12.8]}}}, "notes_on_the_results": {"doubts": ["The search met a form of the layer that lies 0.17 eV below the one that it was given, and its energies count from that."]}}}, "precursor_on_a_layer_with_one_molecule_missing": {"TaN(100)": {"cell": "1.54 nm², with 166 atoms in the slab and its layer, 3×3 k-points and a cutoff of 510 eV", "not_searched": ["The clean face's reaction Ru(EtCp)₂ → C₁₄H₁₇Ru* + H*, by C–H scission, with the H going to the face's N wasn't searched here."], "whole_molecule": {"held_by": "no bond or hydrogen bond, going by distances", "shortest_distances_Å": {"its Ru to an inhibitor's H": 3.01}, "height_of_its_Ru_above_the_undisturbed_layer's_highest_heavy_atom_Å": 3.2, "bader_charge_of_the_bound_molecule_e": 0.02, "binding_energy_eV": {"r²SCAN+rVV10": -0.68, "rev-vdW-DF2": -0.56, "optB88-vdW": -0.8, "spread": "0.24 eV (35%)"}, "vibrations": "estimated", "desorption": {"log10_prefactor_per_second_at_250_C": 18.2, "log10_rate_constant_per_second": {"r²SCAN+rVV10": [11.5, 12.8, "at once"], "rev-vdW-DF2": [12.9, "at once", "at once"], "optB88-vdW": [10.1, 11.6, 12.7], "spread": [2.8, null, null]}}}}}, "comparison": {"about": "These are calculated steps on ideal slabs, and no forecast of whether or where a film grows, even where the methods agree. A rule that we built on such steps called 22 of 50 published cases of selective deposition rightly (44%), where always saying “no selectivity” gets 25. What follows comes from the same states as the rates above. The precursor's uptake is how often an empty site gains it for at least a second. Where the bound molecule stays that long, every collision is assumed to count, less any that a calculated saddle before that state turns back. Otherwise it's the collisions times the chance of its likeliest reaction that leaves its central atom there. It has a range where a product can fall back or carry that atom off, or where the whole molecule, if it ignored its neighbours, would fill most sites but leaves within a second, as the further step that uses that state up takes a second or no time. Where r²SCAN+rVV10 has a by-product leave within that second, its calculated exit is the further step, and gives no range. By our own criterion the inhibitor stays where a lone molecule takes the layer's form within 100 s at 100 Pa, and then can't return to the gas within a second. A form that loses an H to a metal, or an acidic one to a bare metallic nitride's N or a metal's adsorbed O (whose hop to the metal is assumed), stays instead unless it's over 0.2 eV uphill in free energy, with that H adsorbed or gone as H₂ at 0.1 Pa, and always where we lack the H's energy. The layer is then taken to be complete, unless heat removes one of its molecules, or takes one over the top of a scission on a metal (other than a β hydrogen's), within a second, which may only thin it, and the precursor then has no rate. Nor has it where a form that wouldn't last crosses such a top, or loses one of two fragments other than H, sooner than it returns to the gas. Otherwise, where no form stays the surface is taken to be clean, though a few molecules may still break there, and where only another form does, whose layer wasn't calculated, the precursor has no rate. A layer is full by our own cut-off on what a further molecule gains, and a missing molecule's site is as it was before the inhibitor came. Further bonds, cross-links and reactions of a molecule's leftover ligands are left out, and only a few sorts of loss were searched. A form that has given off a by-product is assumed not to return, though on a hydroxylated oxide it might, by taking a neighbouring OH's proton.", "the_inhibitor's_fate": {"TaN(100)": {"note": "These leave out its decomposition, which has no calculated rate.", "r²SCAN+rVV10": ["stays unless it decomposes", "stays unless it decomposes", "stays unless it decomposes"], "rev-vdW-DF2": ["stays unless it decomposes", "stays unless it decomposes", "stays unless it decomposes"], "optB88-vdW": ["stays unless it decomposes", "stays unless it decomposes", "stays unless it decomposes"]}, "SiOCH": {"r²SCAN+rVV10": ["doesn't stay", "doesn't stay", "doesn't stay"], "rev-vdW-DF2": ["doesn't stay", "doesn't stay", "doesn't stay"], "optB88-vdW": ["doesn't stay", "doesn't stay", "doesn't stay"], "HSE06-D3(BJ)": ["doesn't stay", "doesn't stay", "doesn't stay"], "ωB97M-V": ["doesn't stay", "doesn't stay", "doesn't stay"]}}, "log10_of_the_precursor's_uptake_on_TaN(100)_over_that_on_SiOCH": {"without the inhibitor": {"r²SCAN+rVV10": ["16.7 to 20.6"], "rev-vdW-DF2": ["12.9 to 15.9", 11.8, 9.2], "optB88-vdW": ["11.7 to 15.4", 11.5, 8.9]}}, "at_250_C": {"the inhibitor": "By r²SCAN+rVV10, on TaN(100) the inhibitor stays unless it decomposes, and on SiOCH it doesn't stay. On TaN(100) no rate is given for the layer's loss by heat or H₂.", "without the inhibitor": "By r²SCAN+rVV10, on TaN(100) the precursor is taken up by reacting (Ru(EtCp)₂ → Ru(EtCp)* + EtCp*), at about 10^1 s⁻¹. On TaN(100) part of that reaction's way has no calculated top, so the rate may be too high. On SiOCH the precursor is taken up by reacting (O–H* + Ru(EtCp)₂ → O–Ru(EtCp)* + EtCpH), at under 10^-10 s⁻¹. On SiOCH part of that reaction's way has no calculated top, so the rate may be too high. Its calculated uptake is at least tenfold faster on TaN(100) by all 3 methods."}}, "run_times": {"about": "Measured hours of all the calculations that this pair draws on, most of which other records share. A card is a GPU.", "programs": ["dft", "dft", "PET-MAD-S 1.6.0", "dft-python", "simple-dftd3 1.7"], "r²SCAN+rVV10": {"core_hours": 6646.77, "card_hours": 0.04}, "rev-vdW-DF2": {"core_hours": 370.94}, "optB88-vdW": {"core_hours": 379.77}, "HSE06-D3(BJ)": {"core_hours": 0.14, "card_hours": 0.04}, "ωB97M-V": {"core_hours": 0.31, "card_hours": 0.1}, "searches, and other runs": {"core_hours": 1490.19, "card_hours": 0.16}}}